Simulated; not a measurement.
{"series": "Hf0.5Zr0.5O2 with 2 X on cation sites and 2 N on anion sites, in a cell of 32 formula units, stress-free", "what_changes": "the element X", "about": "These values are gathered from the members' own records, and the series may have further members that aren't given here. A pair of members is compared in the methods that have both. The methods disagree on it if two put it in opposite orders, each by more than any stated margin, and it's otherwise too close to tell if one is within that margin. Signs are counted likewise. A percentage is null where the mean size is within the margin. Agreement between methods doesn't show that they're right.", "quantities": [{"quantity": "the monoclinic (P2₁/c) phase's energy over the polar phase's, in meV per formula unit"}, {"quantity": "the tetragonal (P4₂/nmc) phase's energy over the polar phase's, in meV per formula unit"}, {"quantity": "the polar phase's gap, in eV", "methods_and_checks": ["DFT, from structures that the learned potential PET-MAD proposed. Each semilocal functional has its own relaxations, and any other method is a single point on those of r²SCAN+rVV10. The gap counts a defect's level. The nearest checks against measurements follow. The HSE06 gap, against a film of Hf0.5Zr0.5O2: 6% too high on 1 value (mark 10%). This met our marks."], "agreement": {"margin": 0.03, "all methods": {"on_each_pair's_order": {"agree": 3, "disagree": 0}}, "r²SCAN against r²SCAN+rVV10": {"on_each_pair's_order": {"agree": 3, "disagree": 0}, "mean_difference": 0.0233, "mean_absolute_difference_as_percent_of_the_mean_size": 0.7}, "PBEsol against r²SCAN+rVV10": {"on_each_pair's_order": {"agree": 3, "disagree": 0}, "mean_difference": -0.403, "mean_absolute_difference_as_percent_of_the_mean_size": 12.3}, "LDA against r²SCAN+rVV10": {"on_each_pair's_order": {"agree": 3, "disagree": 0}, "mean_difference": -0.407, "mean_absolute_difference_as_percent_of_the_mean_size": 12.4}, "HSE06 against r²SCAN+rVV10": {"on_each_pair's_order": {"agree": 3, "disagree": 0}, "mean_difference": 1.12, "mean_absolute_difference_as_percent_of_the_mean_size": 34.2}}}, {"quantity": "the barrier to uniform reversal by the tetragonal structure, in meV per formula unit"}, {"quantity": "the barrier to uniform reversal across the cation planes, in meV per formula unit"}, {"quantity": "the barrier on the lowest free path found, in meV per formula unit"}, {"quantity": "the polarisation that reverses by the tetragonal structure, in μC/cm²", "methods_and_checks": ["DFT, from structures that the learned potential PET-MAD proposed. Each semilocal functional has its own relaxations, and any other method is a single point on those of r²SCAN+rVV10. The nearest checks against measurements follow, for r²SCAN+rVV10. The polarisation by the tetragonal route, against spontaneous ones inferred from Y-doped HfO2 films: 12% off on 3 values (mark 20%). This met our marks. That polarisation, against √3 times the remanent one of (111) HfO2 films with Ce, Y or Zr: 2.1 times as large on 5 values (mark 20%); the changes are 46% off; 2 of 2 go the right way. This missed our marks. A remanent value counts only the part of a film that is polar and switches."], "agreement": {"margin": 0.3, "all methods": {"on_each_pair's_order": {"agree": 2, "disagree": 0, "too_close_to_tell": 1}}, "r²SCAN against r²SCAN+rVV10": {"on_each_pair's_order": {"agree": 3, "disagree": 0}, "mean_difference": -2.17, "mean_absolute_difference_as_percent_of_the_mean_size": 4.2}, "PBEsol against r²SCAN+rVV10": {"on_each_pair's_order": {"agree": 3, "disagree": 0}, "mean_difference": 0.867, "mean_absolute_difference_as_percent_of_the_mean_size": 1.7}, "LDA against r²SCAN+rVV10": {"on_each_pair's_order": {"agree": 2, "disagree": 0, "too_close_to_tell": 1}, "mean_difference": 3.53, "mean_absolute_difference_as_percent_of_the_mean_size": 6.8}}}, {"quantity": "the polarisation that reverses across the cation planes, in μC/cm²", "methods_and_checks": ["DFT, from structures that the learned potential PET-MAD proposed. Each semilocal functional has its own relaxations, and any other method is a single point on those of r²SCAN+rVV10. The nearest checks against measurements follow, for r²SCAN+rVV10. The polarisation by the tetragonal route, against spontaneous ones inferred from Y-doped HfO2 films: 12% off on 3 values (mark 20%). This met our marks. That polarisation, against √3 times the remanent one of (111) HfO2 films with Ce, Y or Zr: 2.1 times as large on 5 values (mark 20%); the changes are 46% off; 2 of 2 go the right way. This missed our marks. A remanent value counts only the part of a film that is polar and switches."], "agreement": {"margin": 0.3, "all methods": {"on_each_pair's_order": {"agree": 2, "disagree": 0, "too_close_to_tell": 1}}, "r²SCAN against r²SCAN+rVV10": {"on_each_pair's_order": {"agree": 2, "disagree": 0, "too_close_to_tell": 1}, "mean_difference": 1.63, "mean_absolute_difference_as_percent_of_the_mean_size": 2.4}, "PBEsol against r²SCAN+rVV10": {"on_each_pair's_order": {"agree": 2, "disagree": 0, "too_close_to_tell": 1}, "mean_difference": -0.333, "mean_absolute_difference_as_percent_of_the_mean_size": 0.5}, "LDA against r²SCAN+rVV10": {"on_each_pair's_order": {"agree": 2, "disagree": 0, "too_close_to_tell": 1}, "mean_difference": -1.43, "mean_absolute_difference_as_percent_of_the_mean_size": 2.1}}}]}